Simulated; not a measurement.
{"formula": "Sc4TiO4Se4", "space_group": "C2/m", "property": "effective masses", "method": {"name": "r²SCAN without spin–orbit coupling or phonons, as the bare bands' conductivity masses, averaged over each edge's carriers at 300 K", "program": "The DFT code and BoltzTraP2 26.3.1"}, "notes": ["A carrier's mass is the harmonic mean over directions.", "The distance to the next band is the least at one k-point, among the states within 0.1 eV of the edge.", "Coordinates of k are in the reciprocal axes of the conventional cell."], "caution": "Some of these results are doubtful; see the notes after them.", "structure": {"cell": {"a": 14.874, "b": 3.518, "c": 9.244, "beta": 117.34}, "sites": [["Sc", "4i", 0.2201, 0, 0.3354], ["Sc", "4i", 0.4705, 0, 0.6617], ["Ti", "2a", 0, 0, 0], ["O", "4i", 0.0542, 0, 0.2337], ["O", "4i", 0.3157, 0, 0.5876], ["Se", "4i", 0.1167, 0, 0.6348], ["Se", "4i", 0.3694, 0, 0.9836]], "relaxed_in": "r²SCAN", "starting_structure": "a calculated one from the Open Quantum Materials Database"}, "values": {"electron_mass_mₑ": 0.28, "electron_masses_by_direction_mₑ": {"along b": 0.11, "at 11° from the normal to the bc plane": 0.66, "at 11° from c": 5.8}, "electron_density_of_states_mass_mₑ": 0.59, "effective_density_of_conduction_states_at_300_K_per_cm3": 1.2e+19, "conduction_bottom_at": "Γ", "distance_to_the_next_conduction_band_eV": 1.17, "hole_mass_mₑ": 0.35, "hole_masses_by_direction_mₑ": {"along b": 0.13, "at 16° from a": 1.9, "at 16° from the normal to the ab plane": 5.8}, "hole_density_of_states_mass_mₑ": 1.0, "effective_density_of_valence_states_at_300_K_per_cm3": 2.5e+19, "valence_top_at": "zone-boundary point k = (1, 0, −0.5)", "distance_to_the_next_valence_band_eV": 0.09}, "ground_state": {"method": "r²SCAN", "program": "dft", "energy_above_hull_meV_per_atom": 47, "magnetic_order": "none"}, "notes_on_the_results": {"notes": ["The gap of these bands, 0.21 eV, is well under HSE06's with spin–orbit coupling, 0.63, so a light band's mass is probably too light.", "The remaining notes are on the crystal's structure and ground state.", "In r²SCAN, a gap as narrow as this crystal's is often half the real one, or less."], "on_the_method": {"known_error": "These bands' gap is far from HSE06's, which our tests don't cover, and a light band's mass can then be off by a factor of two or more."}}, "run_times": {"this_property": ["r²SCAN single point with band energies, 6 runs (13 atoms, 108 k-points): from 9 s (bands at 48 k-points) to 21 s (bands at 249 k-points) on 16 vCPUs (AMD EPYC), summing to 95 s.", "BoltzTraP2, band interpolation and Boltzmann transport (13 atoms, 4 bands, 584 irreducible k-points): 32 s on 4 vCPUs (AMD EPYC).", "Together these used 27 vCPU-minutes."]}}